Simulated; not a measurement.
{"formula": "Zr3Cu4Si6", "space_group": "I4/mmm", "property": "surface energy and work function", "of": {"face": "(0 0 1)", "terminations": ["half a plane of Si, with Zr at 1.15 Å beneath it as cut", "half a plane of Si, with 2 Cu at 1.38 Å beneath it as cut"]}, "method": {"name": "r²SCAN on a slab", "program": "dft", "known_error": "In our r²SCAN tests, work functions were 0.2 eV too low on average and up to 0.7 (37 faces of 16 crystals), and five elements' mean surface energies within 21% of measurement; compounds' are untested."}, "notes": ["The surface stress is rough: in our test on one face of a metal, it went from 0.8 to 1.9 N/m with the mesh and the thickness.", "The cut leaves half of one plane on each side, and a face that ends in a whole plane can have very different values.", "The cut breaks 29.0 Zr–Cu (3.14 Å), 14.5 Cu–Si (2.31 Å), 14.5 Zr–Si (2.87 Å) and 3.6 Si–Si (2.30 Å) bonds per nm², for the two new faces together.", "The slab's two sides differ, so its energy and stress are their means, and any pair of numbers is in the order of the terminations.", "The slab is bare and stoichiometric. A learned potential (PET-OMat) chose its cut and starting positions, from which r²SCAN relaxed it, with its middle held. A reconstruction may have been missed, and no other thickness was tried."], "values": {"mean_surface_energy_J_per_m2": 1.88, "work_function_eV": [4.68, 5.09], "mean_tensile_surface_stress_averaged_over_directions_N_per_m": 2.0, "outer_atoms_move_out_from_slab_middle_A": [{"Si": -0.1}, {"Si": -0.13}]}, "structure": {"cell": {"a": 3.713, "c": 28.19}, "sites": [["Zr", "2a", 0, 0, 0], ["Zr", "4e", 0, 0, 0.3256], ["Cu", "8g", 0, 0.5, 0.0899], ["Si", "4d", 0, 0.5, 0.25], ["Si", "4e", 0, 0, 0.1446], ["Si", "4e", 0, 0, 0.4591]], "relaxed_in": "r²SCAN", "starting_structure": "a measured one from the Crystallography Open Database", "slab": {"atoms": 26, "thickness_A": 14.1, "surface_cell": {"a": 5.25, "b": 5.25, "gamma": 90.0}}}, "ground_state": {"method": "r²SCAN", "program": "dft", "energy_above_hull_meV_per_atom": 0, "magnetic_order": "none"}, "notes_on_the_results": {"notes": ["Another cut of this face gives 2.01 J/m², as the mean of its two sides."]}, "run_times": {"this_property": ["The learned potential PET-OMat, first guess at the structure, which DFT may not use (13 atoms): 8 s on 4 vCPUs (Intel Xeon).", "The learned potential PET-OMat, screening and relaxations of candidate slabs, 4 runs (at most 112 atoms): from 29 s (1 face) to 4.4 min (13 faces) on 16 vCPUs, summing to 7.2 min.", "r²SCAN relaxation in a fixed cell, 5 runs (cell with vacuum): from 16 s (13 atoms, 100 k-points, 5 steps) to 4.9 min (78 atoms, 20 k-points, 8 steps) on 16 vCPUs (AMD EPYC), summing to 8.6 min.", "r²SCAN single point, 9 runs: from 28 s (13 atoms, 1,125 k-points) to 2.4 min (78 atoms, 30 k-points, cell with vacuum) on 16 vCPUs (AMD EPYC), summing to 9.7 min.", "r²SCAN single point (13 atoms, 225 k-points, cell with vacuum): 26 s on 4 vCPUs (AMD EPYC).", "Together these used 6.8 vCPU-hours.", "These runs were for 5 cuts of its faces together."]}}